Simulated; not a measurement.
{"property": "hyperfine couplings of a paramagnetic defect, as ESR and ENDOR would see them", "host": "wurtzite GaN", "formula": "GaN", "defect": "a vacancy of Ga next to a vacancy of N", "symbol": "v_Ga–v_N", "charge": 2, "spin_S": "1", "method": "Every coupling is calculated by DFT, and not measured, in the plane-wave PAW program VASP 6.6.1 (a patched build), with the tensors as in Szász, Hornos, Marsman and Gali (Phys. Rev. B 88, 075202). Each is under its method's name: the screened hybrid HSE06; DD-PBE0, an unscreened hybrid with a share of 1/ε∞ = 0.184 of exact exchange (with ε∞ from r²SCAN in our DFT code); the meta-GGA r²SCAN; or the GGA PBEsol. With less exact exchange a trapped carrier tends to spread further. The cell has 156 sites, on r²SCAN's lattice from our DFT code, with the Γ point alone, a cutoff of 405 eV and the PAW files Ga_d_GW and N. The starting structure and the spin came from an earlier search over sites, shapes and spins, in r²SCAN and HSE06 in our DFT code. HSE06 relaxed it at that spin, aiming at forces under 0.05 eV/Å. Each method was then made self-consistent at that one structure and spin, from HSE06's orbitals. To show the one k-point's error, which is probably smaller in the hybrids, PBEsol was also run on a 2×2×2 Monkhorst–Pack mesh. The contact term includes VASP's perturbative term for the core's polarisation at N, which VASP finds with a GGA's potential in every method. It leaves out the frozen core's polarisation at Ga. No zero-field splitting is given, since this method can't give one for spins on heavier atoms or on separate anions. The calculation is scalar-relativistic, with no spin–orbit coupling, and so has no g shift and no orbital term. It has no vibrations either. Nuclear spins, moments and abundances are from EasySpin's table, after Stone (IAEA INDC(NDS)-0658 and 0650).", "lab_check": "For nuclei other than transition-metal guests' own, the method passed its check against 73 measured couplings of 45 centres: HSE06's median error in a coupling's size was 7%, with 65 within 30%. DD-PBE0's was 7%, r²SCAN's 10% and PBEsol's 19%. HSE06's median error in 16 measured quadrupole couplings' sizes was 8%, and 58 of 71 centres had the point group of their source's model. Signs weren't checked, and many of the measured values were read from abstracts or from others' tables. Another 8 measured centres have no finished calculation.", "known_error": "In tests in HSE06 on a few centres, the largest coupling of the atom with the most spin changed by up to 7% in a cell twice as large (5 centres, in SiC, AlN, Si₃N₄ and HfO₂), by up to 3% with a higher cutoff and finer grids (9 centres), and by under 1% when relaxed further (10). In the first two of those tests, weaker couplings changed by up to 11% and 6%. All of those were at the Γ point. For five more centres in smaller cells of InGaZnO₄, In₂O₃ and ZnO, three of them at a mean-value point, the higher cutoff and finer grids changed none by over 4%. In narrower gaps the spin reaches further, and the errors are larger: for Se⁺ in Si, in PBEsol, 512 sites on a mesh changed the nearest Si's coupling by about 20%, and a weaker one by over a factor of two. Each PAW file was tested on a few small radicals or free ions, against all-electron X2C in PySCF in the same functional, with the coupling's operator by our own code. Each isotope below has VASP's error in a for the worst test with s-like spin, and for the worst with pure p or d spin, whose a comes from polarisation alone, where there was such a test. Those errors are percentages of the all-electron HSE06 value, and a positive one lies on the side away from zero. With p or d spin, much of r²SCAN's and PBEsol's difference from HSE06 in a is this error in the core's treatment, so b and the atoms' spins compare the functionals more fairly. The field gradients weren't tested in that way. Quadrupole couplings of B, Zn, Ga, Ge and In may be somewhat off. Searching 61 defects again, with three times the random moves, found a lower state at 7 of their 183 stable charges (4%).", "definitions": "Couplings are for H = S·A·I, with the state's whole spin S, and include the sign of the isotope's magnetic moment. The isotropic part a is the contact term. The axial part b is half of the dipolar principal value of largest size, so an axial tensor has a + 2b along its axis and a − b across it. At g = 2, 28.0 MHz splits a line by 1 mT. Vzz is the electric field gradient's principal value of largest size, and η is |Vxx − Vyy|/|Vzz|. In the methods other than HSE06, b and Vzz are from the principal values whose axes lie nearest to HSE06's. An atom's spin is the net spin, in electrons, of all the space that is nearer to it than to any other atom, so a vacancy's is shared among its neighbours. The parts by angular momentum are those within its PAW sphere, which misses much of a diffuse orbital and can take in some of a neighbour's. Places are in Å from the defect's middle. They and the axes are in the Cartesian frame of the primitive cell below. A small v is a vacancy.", "structure_in_HSE06": {"in_words": "A 4-fold site of N is empty. A 4-fold site of Ga is empty. The two empty sites are 1.95 Å apart.", "atoms_as_element_x_y_z_spin": ["N -0.79 -0.46 2.29 0.14", "N -0.80 -2.52 -0.40 0.83", "N -2.59 0.57 -0.40 0.83", "Ga 0.79 2.67 0.46 0.00", "Ga 2.71 -0.66 0.46 0.00", "Ga 0.79 0.46 -2.76 0.00"]}, "spin_on_all_atoms_by_element": {"HSE06": {"Ga": -0.03, "N": 2.03}, "DD-PBE0": {"Ga": -0.02, "N": 2.02}, "r²SCAN": {"Ga": -0.04, "N": 2.03}, "PBEsol": {"Ga": 0.01, "N": 1.99}, "PBEsol on the mesh": {"Ga": 0.02, "N": 1.98}}, "isotopes": {"¹⁴N": {"I": "1", "γ/2π_MHz/T": 3.078, "Q_barn": 0.02044, "natural_abundance_percent": 99.632, "tests_on_radicals": {"with s-like spin": {"all_electron_a_in_HSE06_MHz": 127, "VASP's_error_percent": {"HSE06": 2, "r²SCAN": 13, "PBEsol": 5}}, "with pure p spin": {"all_electron_a_in_HSE06_MHz": 26.2, "VASP's_error_percent": {"HSE06": 6, "r²SCAN": 67, "PBEsol": 22}}, "VASP's_error_in_b_in_HSE06_percent": 3}}, "⁶⁹Ga": {"I": "3/2", "γ/2π_MHz/T": 10.248, "Q_barn": 0.171, "natural_abundance_percent": 60.108, "tests_on_radicals": {"with s-like spin": {"all_electron_a_in_HSE06_MHz": 1783, "VASP's_error_percent": {"HSE06": -1, "r²SCAN": -3, "PBEsol": 0}}, "with pure p spin": {"all_electron_a_in_HSE06_MHz": -310, "VASP's_error_percent": {"HSE06": 22, "r²SCAN": 31, "PBEsol": 5}}, "VASP's_error_in_b_in_HSE06_percent": -2}}}, "about_the_shells": "No symmetry was imposed on the runs. The approximate point group has those of the crystal's operations that keep the nearby atoms within 0.07 Å (0.2 Å in a flexible network, if its bonds match), and the main spins and their couplings within 15%, in HSE06 or on a mesh if one was run. Spins and tensors are averaged over it, since the supercell and its k-point often have less symmetry than the defect. Where they split like nuclei by more than that, the group found is too low. A shell is the nuclei of one element that lie about as far from the defect's middle and whose principal values match within about 5% of the largest, by symmetry or by chance. Its values are their mean, and its place, neighbours and axis are those of one of them. Only the defect's own atoms, those with the most spin and the most strongly coupled are given, and none that lies nearly as close to the defect's image in the next cell. The values are for one frozen structure, whose spin can be gathered on fewer atoms than ESR finds. A real centre that hops or tunnels between like distortions shows their average, and one on another of the host's sites may differ.", "approximate_point_group": "Cs", "shells": [{"nucleus": "¹⁴N", "count": 2, "role": "the one with the most spin in HSE06", "place_Å": "-0.80 -2.52 -0.40", "neighbours": "3 Ga at 1.92 to 1.93 Å", "spin_on_each_atom": {"HSE06": 0.831, "DD-PBE0": 0.795, "r²SCAN": 0.772, "PBEsol": 0.644, "PBEsol on the mesh": 0.654}, "spin_in_its_sphere_in_HSE06": {"s": 0.023, "p": 0.528}, "isotropic_a_MHz": {"HSE06": 18.2, "DD-PBE0": 16.5, "r²SCAN": 29.1, "PBEsol": 11.9, "PBEsol on the mesh": 12.2}, "core's_part_of_a_in_HSE06_MHz": -19.2, "axial_b_MHz": {"HSE06": 18.8, "DD-PBE0": 18.2, "r²SCAN": 17.8, "PBEsol": 14.4, "PBEsol on the mesh": 14.7}, "principal_values_in_HSE06_MHz": [55.8, -0.67, -0.52], "axis_of_b_in_HSE06": "-0.01 0.94 0.35", "quadrupole_coupling_eQVzz/h_MHz": {"HSE06": 4.16, "DD-PBE0": 3.89, "r²SCAN": 3.65, "PBEsol": 2.53, "PBEsol on the mesh": 2.63}, "η_in_HSE06": 0.06}, {"nucleus": "⁶⁹Ga", "count": 2, "place_Å": "-2.39 2.33 0.36", "from_the_nearest_atom_with_the_most_spin_Å": 1.92, "neighbours": "4 N at 1.92 to 1.95 Å", "spin_on_each_atom": {"HSE06": -0.005, "DD-PBE0": -0.004, "r²SCAN": -0.006, "PBEsol": -0.001, "PBEsol on the mesh": -0.001}, "spin_in_its_sphere_in_HSE06": {"s": -0.006, "p": -0.01, "d": 0.009}, "isotropic_a_MHz": {"HSE06": -53.2, "DD-PBE0": -50.5, "r²SCAN": -53.7, "PBEsol": -42.9, "PBEsol on the mesh": -42.0}, "axial_b_MHz": {"HSE06": -0.5, "DD-PBE0": -0.6, "r²SCAN": -0.45, "PBEsol": -0.96, "PBEsol on the mesh": -0.95}, "principal_values_in_HSE06_MHz": [-54.2, -53.1, -52.2], "quadrupole_coupling_eQVzz/h_MHz": {"HSE06": -11.0, "DD-PBE0": -11.0, "r²SCAN": -10.8, "PBEsol": -11.3, "PBEsol on the mesh": -11.1}, "η_in_HSE06": 0.24}, {"nucleus": "⁶⁹Ga", "count": 2, "place_Å": "-0.80 -2.31 -2.32", "from_the_nearest_atom_with_the_most_spin_Å": 1.93, "neighbours": "4 N at 1.93 to 1.94 Å", "spin_on_each_atom": {"HSE06": 0.0, "DD-PBE0": 0.001, "r²SCAN": -0.002, "PBEsol": 0.003, "PBEsol on the mesh": 0.003}, "spin_in_its_sphere_in_HSE06": {"s": -0.005, "p": -0.008, "d": 0.01}, "isotropic_a_MHz": {"HSE06": -49.3, "DD-PBE0": -46.9, "r²SCAN": -50.7, "PBEsol": -39.9, "PBEsol on the mesh": -40.1}, "axial_b_MHz": {"HSE06": 2.2, "DD-PBE0": 2.18, "r²SCAN": 2.04, "PBEsol": 2.07, "PBEsol on the mesh": 2.07}, "principal_values_in_HSE06_MHz": [-52.2, -50.8, -44.9], "axis_of_b_in_HSE06": "-0.01 0.73 -0.68", "quadrupole_coupling_eQVzz/h_MHz": {"HSE06": -6.48, "DD-PBE0": -6.0, "r²SCAN": -5.43, "PBEsol": -3.82, "PBEsol on the mesh": -3.97}, "η_in_HSE06": 0.92}, {"nucleus": "⁶⁹Ga", "count": 2, "place_Å": "-2.43 -3.22 0.35", "from_the_nearest_atom_with_the_most_spin_Å": 1.93, "neighbours": "4 N at 1.93 to 1.95 Å", "spin_on_each_atom": {"HSE06": -0.006, "DD-PBE0": -0.005, "r²SCAN": -0.007, "PBEsol": -0.003, "PBEsol on the mesh": -0.002}, "spin_in_its_sphere_in_HSE06": {"s": -0.006, "p": -0.011, "d": 0.008}, "isotropic_a_MHz": {"HSE06": -49.4, "DD-PBE0": -47.0, "r²SCAN": -49.8, "PBEsol": -40.6, "PBEsol on the mesh": -39.8}, "axial_b_MHz": {"HSE06": 0.4, "DD-PBE0": 0.41, "r²SCAN": 0.58, "PBEsol": 0.89, "PBEsol on the mesh": 0.83}, "principal_values_in_HSE06_MHz": [-50.0, -49.7, -48.7], "axis_of_b_in_HSE06": "-0.28 0.87 0.39", "quadrupole_coupling_eQVzz/h_MHz": {"HSE06": 12.0, "DD-PBE0": 11.8, "r²SCAN": 11.4, "PBEsol": 11.1, "PBEsol on the mesh": 11.0}, "η_in_HSE06": 0.08}, {"nucleus": "¹⁴N", "count": 1, "place_Å": "-0.79 -0.46 2.29", "from_the_nearest_atom_with_the_most_spin_Å": 3.39, "neighbours": "3 Ga at 1.87 to 1.89 Å", "spin_on_each_atom": {"HSE06": 0.142, "DD-PBE0": 0.181, "r²SCAN": 0.213, "PBEsol": 0.292, "PBEsol on the mesh": 0.294}, "spin_in_its_sphere_in_HSE06": {"s": 0.009, "p": 0.103}, "isotropic_a_MHz": {"HSE06": 10.9, "DD-PBE0": 11.9, "r²SCAN": 15.5, "PBEsol": 13.7, "PBEsol on the mesh": 14.0}, "core's_part_of_a_in_HSE06_MHz": -3.62, "axial_b_MHz": {"HSE06": 3.46, "DD-PBE0": 4.34, "r²SCAN": 5.04, "PBEsol": 6.48, "PBEsol on the mesh": 6.53}, "principal_values_in_HSE06_MHz": [17.8, 7.64, 7.19], "axis_of_b_in_HSE06": "0.10 0.06 0.99", "quadrupole_coupling_eQVzz/h_MHz": {"HSE06": -0.77, "DD-PBE0": -0.5, "r²SCAN": -0.28, "PBEsol": 0.45, "PBEsol on the mesh": 0.44}, "η_in_HSE06": 0.23}, {"nucleus": "⁶⁹Ga", "count": 1, "place_Å": "0.75 0.43 2.88", "from_the_nearest_atom_with_the_most_spin_Å": 4.67, "neighbours": "4 N at 1.87 to 1.97 Å", "spin_on_each_atom": {"HSE06": 0.0, "DD-PBE0": 0.001, "r²SCAN": 0.001, "PBEsol": 0.004, "PBEsol on the mesh": 0.004}, "spin_in_its_sphere_in_HSE06": {"s": -0.001, "d": 0.002}, "isotropic_a_MHz": {"HSE06": -10.9, "DD-PBE0": -12.6, "r²SCAN": -18.2, "PBEsol": -17.4, "PBEsol on the mesh": -18.0}, "axial_b_MHz": {"HSE06": 0.86, "DD-PBE0": 1.08, "r²SCAN": 1.14, "PBEsol": 1.58, "PBEsol on the mesh": 1.64}, "principal_values_in_HSE06_MHz": [-11.8, -11.7, -9.14], "axis_of_b_in_HSE06": "0.87 0.50 0.04", "quadrupole_coupling_eQVzz/h_MHz": {"HSE06": -27.2, "DD-PBE0": -26.3, "r²SCAN": -25.1, "PBEsol": -23.3, "PBEsol on the mesh": -23.2}, "η_in_HSE06": 0.34}, {"nucleus": "⁶⁹Ga", "count": 2, "place_Å": "-0.80 -2.25 2.88", "from_the_nearest_atom_with_the_most_spin_Å": 3.29, "neighbours": "4 N at 1.89 to 1.98 Å", "spin_on_each_atom": {"HSE06": -0.002, "DD-PBE0": -0.001, "r²SCAN": -0.002, "PBEsol": 0.001, "PBEsol on the mesh": 0.001}, "spin_in_its_sphere_in_HSE06": {"s": -0.001, "p": -0.001, "d": 0.001}, "isotropic_a_MHz": {"HSE06": -10.4, "DD-PBE0": -12.3, "r²SCAN": -17.1, "PBEsol": -18.4, "PBEsol on the mesh": -17.4}, "axial_b_MHz": {"HSE06": 0.3, "DD-PBE0": 0.41, "r²SCAN": 0.39, "PBEsol": 0.71, "PBEsol on the mesh": 0.72}, "principal_values_in_HSE06_MHz": [-11.0, -10.5, -9.82], "quadrupole_coupling_eQVzz/h_MHz": {"HSE06": -20.9, "DD-PBE0": -20.0, "r²SCAN": -19.1, "PBEsol": -17.5, "PBEsol on the mesh": -17.5}, "η_in_HSE06": 0.23}, {"nucleus": "¹⁴N", "count": 2, "place_Å": "-2.39 -5.06 -0.31", "from_the_nearest_atom_with_the_most_spin_Å": 3.0, "neighbours": "4 Ga at 1.94 to 1.95 Å", "spin_on_each_atom": {"HSE06": 0.036, "DD-PBE0": 0.037, "r²SCAN": 0.039, "PBEsol": 0.045, "PBEsol on the mesh": 0.043}, "spin_in_its_sphere_in_HSE06": {"s": 0.002, "p": 0.026}, "isotropic_a_MHz": {"HSE06": 1.96, "DD-PBE0": 1.77, "r²SCAN": 2.2, "PBEsol": 1.43, "PBEsol on the mesh": 1.65}, "core's_part_of_a_in_HSE06_MHz": -0.98, "axial_b_MHz": {"HSE06": 1.04, "DD-PBE0": 1.08, "r²SCAN": 1.14, "PBEsol": 1.21, "PBEsol on the mesh": 1.15}, "principal_values_in_HSE06_MHz": [4.04, 0.92, 0.91], "axis_of_b_in_HSE06": "0.39 0.92 0.05", "quadrupole_coupling_eQVzz/h_MHz": {"HSE06": -0.08, "DD-PBE0": -0.08, "r²SCAN": -0.08, "PBEsol": -0.1, "PBEsol on the mesh": -0.08}}], "agreement_between_methods": {"about": "Each is against HSE06. The overlap is 1 − Σ|s − s′|/Σ(|s| + |s′|) over all atoms, and is 1 where their spins are the same. The counts and the mean are over the shells above that have a principal value of 5 MHz or more in HSE06, and the mean is of the changes' sizes, in the principal value whose axis lies nearest to that of HSE06's largest.", "DD-PBE0": {"overlap_of_the_atoms'_spins": 0.97, "shells_with_the_same_sign_of_a": "7 of 7", "same_strongest_shell": true, "mean_change_in_the_largest_principal_value_percent": 10}, "r²SCAN": {"overlap_of_the_atoms'_spins": 0.94, "shells_with_the_same_sign_of_a": "7 of 7", "same_strongest_shell": true, "mean_change_in_the_largest_principal_value_percent": 28}, "PBEsol": {"overlap_of_the_atoms'_spins": 0.82, "shells_with_the_same_sign_of_a": "7 of 7", "same_strongest_shell": false, "mean_change_in_the_largest_principal_value_percent": 40}}, "host_crystal": {"space_group": "P6_3mc", "primitive_cell_Å": ["3.1839 0.0000 0.0000", "-1.5920 2.7574 0.0000", "0.0000 0.0000 5.1846"], "supercell_matrix": [[3, -1, 1], [-2, -3, 2], [1, -2, -2]], "nearest_image_Å": 12.6}, "run_times": ["a rough start in PBEsol or PBEsol+U, an HSE06 relaxation, and the couplings in HSE06 and then in the three other methods, and in PBEsol on a mesh, in VASP (154 atoms): 6,099 s on 32 vCPUs (AMD EPYC)."]}